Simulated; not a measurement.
{"formula": "GaAl7N8", "space_group": "Cm", "property": "a dopant's or impurity's charge states, levels and formation energy", "of": {"defect": "Ba on Al's site", "site": ["Al", "2a", 0.5827, 0, 0.666]}, "series": ["Guests on Al's site in GaAl7N8 (Cm)", "Ba on Al's site in different crystals"], "results": {"r²SCAN": {"method": {"name": "r²SCAN supercell at one k-point, searched from several starting structures in PBEsol, corrected for its size, and set against HSE06's band edges, with the energies of the states that are stable or nearly so from a larger supercell of 128 atoms", "program": "VASP 6.6.1 for the supercells and the alignment of the band edges, and our DFT code for the host's permittivities, gap in HSE06 and competing phases, with our own scripts for the search, the relaxations and the size correction", "known_error": "As it's run here, 23 levels of single acceptors were 0.20 eV from measured ones on average, or 48% of their mean depth, and mostly too deep. It gave no value for 1 more, which may be the harder ones. The tests of the method as it's run here weren't blind: the calculation, and our rules for which values count, were refined after results on those cases had been seen, though nothing was fitted to them. With earlier builds and no larger supercell, a blind test missed our pass mark on 15 acceptors, whose depths were 0.20 eV from measured ones on average (75% of the mean depth), and mostly too large. Localised holes have come out as much as 0.8 eV too deep, which for Zn in Ga₂O₃ was 108% of the measured depth. Formation energies were checked only for 8 interstitial 3d metals in Si, and were 0.43 eV (16%) from measured ones on average, and mostly too low.", "formation_energies": "They are VASP's, all lowered by 0.04 eV, which is our DFT code's difference from it on single points at a charge of −1, each with its own elements. That is because VASP's PAW files here are lighter."}, "values": {"host_band_gap_in_HSE06_eV": 5.23, "stable_charges": [0, -1], "further_charges_may_be_stable": true, "transition_levels": [{"charges": "0/-1", "rests_on": "the carrier's orbital in the distorted cell without it, which avoids self-interaction", "above_valence_band_eV": 1.89, "below_conduction_band_eV": 3.34, "kind": "hole localised at the defect"}], "formation_energy_with_fermi_level_at_valence_band_top_eV": {"0": 6.65, "-1": 8.54}, "formation_energy_with_fermi_level_in_mid_gap_eV": 5.93, "growth_for_these_energies": {"favours_the_defect": "most", "chemical_potentials_from_elements_at_0_K_eV": {"Ba": -1.44, "Al": -2.23}, "in_equilibrium_with": ["N₂ gas at 1000 K and 1 bar", "solid BaGa₄ from the Materials Project", "solid GaN from the Materials Project", "solid AlN from the Materials Project"]}, "unpaired_electrons": {"0": 1, "-1": 0}, "capture_of_a_carrier": {"charge_before": 0, "captures": "electron", "zero_phonon_line_eV": 3.34, "relaxation_energy_eV": 0.72, "mean_phonon_energy_meV": 67, "huang_rhys_factor": 10.8, "classical_barrier_to_nonradiative_capture_eV": 2.37, "emission_peak_if_radiative_eV": 2.62, "emission_width_at_300_K_eV": 0.56}}, "bader_charges": {"method": "Bader's partition of r²SCAN's density in our DFT code, on VASP's structures and spins, in units of e. They are usually much smaller than formal charges.", "by_the_cell's_charge": {"−1": {"guest": 1.26, "atom_that_it_replaces": 2.5, "nearest_neighbours": [{"element": "N", "count": 4, "mean_charge": -2.34, "in_the_perfect_crystal": -2.45}]}}}, "second_code": {"method": "Our DFT code repeated the stable states in r²SCAN as single points on VASP's structures and spins, with its own PAW files and its own energies of the elements. It then searched each for a lower electronic state, with the spin free and the atoms held. The structures, the band edges, any change in a larger supercell and any hydrogen-like estimate are taken from the first calculation, so those aren't checked. For a localised carrier only the closed shell at its structure was repeated, since its energy is taken from that.", "levels_above_valence_band": {"(0/−1)": {"VASP_eV": 1.89, "dft_eV": 1.87, "difference_as_percent_of_the_gap": -0.4}}, "formation_energy_from_the_elements_in_mid_gap": {"VASP_eV": 6.76, "dft_eV": 6.71, "difference_as_percent": -0.7}, "search_by_charge": {"−1": "It found no state more than 0.05 eV lower."}}}, "HSE06": {"method": {"name": "HSE06 supercell at one k-point, with the atoms relaxed from where r²SCAN left them after a search in PBEsol, and corrected for its size, with r²SCAN's changes of energy in a larger supercell of 128 atoms", "program": "Our DFT code, after the semilocal runs in VASP 6.6.1, with our own scripts for the search, the relaxations and the size correction", "known_error": "As it's run here, 22 levels of single acceptors were 0.12 eV from measured ones on average, or 29% of their mean depth. It gave no value for 2 more, which may be the harder ones. The tests of the method as it's run here weren't blind: the calculation, and our rules for which values count, were refined after results on those cases had been seen, though nothing was fitted to them. It usually binds a localised hole less deeply than the study in r²SCAN does."}, "values": {"host_band_gap_eV": 5.23, "stable_charges": [2, 1, 0, -1], "further_charges_may_be_stable": true, "transition_levels": [{"charges": "+2/+1", "above_valence_band_eV": 0.48, "below_conduction_band_eV": 4.74}, {"charges": "+1/0", "above_valence_band_eV": 0.74, "below_conduction_band_eV": 4.49}, {"charges": "0/-1", "above_valence_band_eV": 1.57, "below_conduction_band_eV": 3.65}], "capture_of_a_carrier": {"charge_before": 0, "captures": "electron", "zero_phonon_line_eV": 3.65, "relaxation_energy_eV": 0.77, "mean_phonon_energy_meV": 67, "huang_rhys_factor": 11.6, "classical_barrier_to_nonradiative_capture_eV": 2.68, "emission_peak_if_radiative_eV": 2.88, "emission_width_at_300_K_eV": 0.58}}}, "DD-RSH-CAM": {"method": {"name": "DD-RSH-CAM supercell at one k-point, with the atoms relaxed from where r²SCAN left them after a search in PBEsol, and corrected for its size, with r²SCAN's changes of energy in a larger supercell of 128 atoms", "program": "Our DFT code, after the semilocal runs in VASP 6.6.1, with our own scripts for the search, the relaxations and the size correction", "known_error": "As it's run here, 20 levels of single acceptors were 0.53 eV from measured ones on average, or 122% of their mean depth, and mostly too deep. We count that as a miss. It gave no value for 4 more, which may be the harder ones. The tests of the method as it's run here weren't blind: the calculation, and our rules for which values count, were refined after results on those cases had been seen, though nothing was fitted to them. Localised holes have come out over 1 eV too deep, which for Li in MgO is over 150% of the measured depth."}, "values": {"host_band_gap_eV": 5.99, "stable_charges": [3, 2, 1, 0, -1], "further_charges_may_be_stable": true, "transition_levels": [{"charges": "+3/+2", "above_valence_band_eV": 0.49, "below_conduction_band_eV": 5.5}, {"charges": "+2/+1", "above_valence_band_eV": 1.14, "below_conduction_band_eV": 4.85}, {"charges": "+1/0", "above_valence_band_eV": 1.38, "below_conduction_band_eV": 4.61}, {"charges": "0/-1", "above_valence_band_eV": 2.23, "below_conduction_band_eV": 3.76}], "capture_of_a_carrier": {"charge_before": 0, "captures": "electron", "zero_phonon_line_eV": 3.76, "relaxation_energy_eV": 0.82, "mean_phonon_energy_meV": 68, "huang_rhys_factor": 12.1, "classical_barrier_to_nonradiative_capture_eV": 2.63, "emission_peak_if_radiative_eV": 2.94, "emission_width_at_300_K_eV": 0.6}}}}, "agreement": "The functionals r²SCAN, HSE06 and DD-RSH-CAM agree that this defect can turn negative (an acceptor level), but not on whether it can also turn positive (a donor level): in r²SCAN it is stable at a charge of 0 and −1; in HSE06 at +2, +1, 0 and −1; in DD-RSH-CAM at +3, +2, +1, 0 and −1. A level counts here however deep it is, and needn't dope the crystal. In r²SCAN a state at a disputed charge isn't counted, so that difference may not be real. Further charges may be stable in each. Of the levels that can be compared, (+2/+1) differs most: HSE06 and DD-RSH-CAM put it 9% and 19% of the way up their gaps, and differ by 10% of the gap. These results aren't independent: the hybrids start from r²SCAN's structures and spins, or from each other's, and try no other charge, and r²SCAN takes HSE06's band edges.", "formation_energy_from_the_elements_in_mid_gap": {"about": "The guest comes from its element at 0 K, and any atom that it replaces returns to its own, so no compound limits their chemical potentials. The Fermi level is in the middle of HSE06's gap, and each method has its own lowest charge there. The elements have r²SCAN's structures and magnetic orders in each method, but for weak moments and moves worth under 0.05 eV, and any change that r²SCAN found in a larger supercell is added in each. Unless it's noted otherwise, the r²SCAN and rev-vdW-DF2 values are VASP's, shifted by our DFT code's difference from it on single points in r²SCAN. The HSE06 value comes from the same code and supercells as its levels, with no dispersion forces. The rev-vdW-DF2 value comes from single points in VASP on r²SCAN's structures and spins, at each charge within 0.5 eV of the lowest in r²SCAN. HSE06's and rev-vdW-DF2's formation energies haven't been checked against measurements.", "r²SCAN": {"program": "VASP, shifted towards our DFT code", "charge": -1, "energy_eV": 6.71}, "HSE06": {"program": "our DFT code", "charge": -1, "energy_eV": 6.63, "by_charge_with_fermi_level_at_valence_band_top_eV": {"+2": 6.44, "+1": 6.93, "0": 7.67, "−1": 9.24}}, "rev-vdW-DF2": {"program": "VASP, shifted towards our DFT code", "charge": -1, "energy_eV": 6.42}, "agreement": {"on_the_sign": "they agree", "spread_eV": 0.29, "spread_as_percent_of_the_mean_size": 4}}, "explaining_quantities": {"about": "These are for the first supercell, and the charges that came out stable, except those whose energy is only an estimate. Each functional relaxes from the last one's structure, and stops once it's predicted to gain under 8 meV more (16 in r²SCAN, after its first step), so distances may be a few hundredths of an Å off its own minimum, or still the last one's. One k-point can split bonds that should be equal, by as much as 6% for a soft centre in a narrow gap, and so a splitting of that size doesn't show a real distortion. A guest's move off its site may be false too. Orbitals are Kohn–Sham ones at the supercell's one k-point, which misses the band edges, and count from that functional's own valence-band top with no correction for the cell's charge, so they aren't transition levels. The nearest atoms needn't all be bonded.", "host_band_edges_on_r²SCAN's_structure_with_the_mean_potentials_aligned": {"r²SCAN": {"valence_band_top_eV": 0.0, "conduction_band_bottom_eV": 4.48}, "HSE06": {"valence_band_top_eV": -0.63, "conduction_band_bottom_eV": 4.59}}, "host_static_permittivity_in_r²SCAN_principal_values": [8.0, 8.0, 9.3], "r²SCAN": {"moments_and_shares": "within VASP's atomic spheres", "nearest_atoms_of_the_replaced_atom_Å": {"N": [1.89, 1.89, 1.89, 1.91]}, "by_charge": {"0": {"nearest_atoms_Å": {"N": [2.35, 2.39, 2.4, 2.49]}, "guest_off_its_site_Å": 0.19, "largest_move_of_a_host_atom_Å": 0.63, "percent_of_the_trapped_carrier_on_the_guest": 13}, "-1": {"nearest_atoms_Å": {"N": [2.4, 2.41, 2.41, 2.49]}, "guest_off_its_site_Å": 0.12, "largest_move_of_a_host_atom_Å": 0.71, "the_cell's_moment_μB": 0, "highest_filled_orbital": {"eV": 0.69, "percent_on_the_guest": 11}, "lowest_empty_orbital": {"eV": 5.36, "percent_on_the_guest": 1}}}}, "HSE06": {"moments_and_shares": "Hirshfeld's and Voronoi's, in our DFT code", "nearest_atoms_of_the_replaced_atom_Å": {"N": [1.89, 1.89, 1.89, 1.91]}, "by_charge": {"+2": {"nearest_atoms_Å": {"N": [2.36, 2.37, 2.37, 2.41]}, "guest_off_its_site_Å": 0.14, "largest_move_of_a_host_atom_Å": 0.55, "the_cell's_moment_μB": 3, "moment_on_the_guest_μB": 0.29, "highest_filled_orbital": {"eV": 0.27, "percent_on_the_guest": 9}, "lowest_empty_orbital": {"eV": 1.64, "percent_on_the_guest": 7}}, "+1": {"nearest_atoms_Å": {"N": [2.34, 2.36, 2.37, 2.41]}, "guest_off_its_site_Å": 0.18, "largest_move_of_a_host_atom_Å": 0.59, "the_cell's_moment_μB": 0, "highest_filled_orbital": {"eV": 0.41, "percent_on_the_guest": 8}, "lowest_empty_orbital": {"eV": 1.85, "percent_on_the_guest": 9}}, "0": {"nearest_atoms_Å": {"N": [2.36, 2.39, 2.39, 2.48]}, "guest_off_its_site_Å": 0.19, "largest_move_of_a_host_atom_Å": 0.62, "the_cell's_moment_μB": 1, "moment_on_the_guest_μB": 0.11, "highest_filled_orbital": {"eV": 0.42, "percent_on_the_guest": 10}, "lowest_empty_orbital": {"eV": 2.14, "percent_on_the_guest": 11}}, "-1": {"nearest_atoms_Å": {"N": [2.39, 2.4, 2.4, 2.48]}, "guest_off_its_site_Å": 0.13, "largest_move_of_a_host_atom_Å": 0.7, "the_cell's_moment_μB": 0, "highest_filled_orbital": {"eV": 0.62, "percent_on_the_guest": 9}, "lowest_empty_orbital": {"eV": 6.13, "percent_on_the_guest": 2}}}}, "DD-RSH-CAM": {"moments_and_shares": "Hirshfeld's and Voronoi's, in our DFT code", "nearest_atoms_of_the_replaced_atom_Å": {"N": [1.89, 1.89, 1.89, 1.91]}, "by_charge": {"+3": {"nearest_atoms_Å": {"N": [2.37, 2.38, 2.38, 2.4]}, "guest_off_its_site_Å": 0.02, "largest_move_of_a_host_atom_Å": 0.51, "the_cell's_moment_μB": 4, "moment_on_the_guest_μB": 0.39, "highest_filled_orbital": {"eV": -0.34, "percent_on_the_guest": 0}, "lowest_empty_orbital": {"eV": 2.81, "percent_on_the_guest": 7}}, "+2": {"nearest_atoms_Å": {"N": [2.36, 2.37, 2.37, 2.4]}, "guest_off_its_site_Å": 0.14, "largest_move_of_a_host_atom_Å": 0.55, "the_cell's_moment_μB": 3, "moment_on_the_guest_μB": 0.29, "highest_filled_orbital": {"eV": 0.24, "percent_on_the_guest": 9}, "lowest_empty_orbital": {"eV": 2.91, "percent_on_the_guest": 7}}, "+1": {"nearest_atoms_Å": {"N": [2.34, 2.37, 2.38, 2.4]}, "guest_off_its_site_Å": 0.18, "largest_move_of_a_host_atom_Å": 0.59, "the_cell's_moment_μB": 0, "highest_filled_orbital": {"eV": 0.41, "percent_on_the_guest": 8}, "lowest_empty_orbital": {"eV": 3.11, "percent_on_the_guest": 10}}, "0": {"nearest_atoms_Å": {"N": [2.36, 2.39, 2.39, 2.48]}, "guest_off_its_site_Å": 0.18, "largest_move_of_a_host_atom_Å": 0.63, "the_cell's_moment_μB": 1, "moment_on_the_guest_μB": 0.11, "highest_filled_orbital": {"eV": 0.41, "percent_on_the_guest": 10}, "lowest_empty_orbital": {"eV": 3.43, "percent_on_the_guest": 12}}, "-1": {"nearest_atoms_Å": {"N": [2.39, 2.4, 2.4, 2.48]}, "guest_off_its_site_Å": 0.12, "largest_move_of_a_host_atom_Å": 0.7, "the_cell's_moment_μB": 0, "highest_filled_orbital": {"eV": 0.6, "percent_on_the_guest": 10}, "lowest_empty_orbital": {"eV": 6.98, "percent_on_the_guest": 2}}}}}, "structure": {"host": {"relaxed_in": "r²SCAN", "relaxed_by": "our DFT code", "cell": {"a": 10.019, "b": 6.231, "c": 7.364, "beta": 132.87}, "sites": [["Ga", "2a", 0, 0, 0], ["Al", "2a", 0.0854, 0, 0.6667], ["Al", "2a", 0.5012, 0, 0.0005], ["Al", "2a", 0.5827, 0, 0.666], ["Al", "4b", 0.2511, 0.2502, 0.5008], ["Al", "4b", 0.3348, 0.2494, 0.1681], ["N", "2a", 0.3109, 0, 0.0007], ["N", "2a", 0.3929, 0, 0.6667], ["N", "2a", 0.8052, 0, 1], ["N", "2a", 0.8928, 0, 0.6602], ["N", "4b", 0.0613, 0.2506, 0.5008], ["N", "4b", 0.1471, 0.2548, 0.1709]], "starting_structure": "an ordered model of a disordered alloy, made by putting other elements into a structure from the Materials Project or the Crystallography Open Database and relaxing it with the learned potential PET-OMat"}, "defect_in_r²SCAN": {"supercell_vectors_Å": [[-5.009, -6.231, -5.396], [5.009, -6.231, 5.396], [-5.01, -6.231, 5.398]], "the_16_nearest_atoms_from_the_guest_by_charge_Å": {"0": [["N", 0.83, 0.0, 2.19], ["N", 0.82, -1.86, -1.27], ["N", 0.82, 1.86, -1.27], ["N", -2.48, 0.0, -0.17], ["Al", -2.61, 0.0, 1.68], ["Al", 0.05, -1.64, 2.67], ["Al", 0.05, 1.65, 2.67], ["N", 3.16, 0.0, -0.22], ["Al", 0.1, -3.17, -0.22], ["Al", 0.1, 3.17, -0.22], ["Ga", 2.75, 0.0, 1.67], ["Al", -2.58, -1.6, -1.11], ["Al", -2.58, 1.6, -1.11], ["Al", 2.63, -1.61, -1.12], ["Al", 2.63, 1.61, -1.12], ["Al", 0.08, -1.61, -2.91]], "-1": [["N", 0.86, 0.0, 2.25], ["N", 0.92, 1.92, -1.12], ["N", 0.92, -1.92, -1.12], ["N", -2.49, 0.0, 0.0], ["Al", -2.54, 1.6, -0.93], ["Al", -2.54, -1.6, -0.93], ["Al", -2.54, 0.0, 1.86], ["Al", 0.18, 3.17, -0.04], ["Al", 0.18, -3.18, -0.04], ["Al", 0.16, 1.64, -2.75], ["Al", 0.16, -1.64, -2.75], ["Al", 0.16, 1.57, 2.81], ["Al", 0.16, -1.57, 2.81], ["N", 3.25, 0.0, -0.05], ["Ga", 2.7, 0.0, 1.84], ["Al", 2.72, 1.61, -0.94]]}}}, "notes": {"on all the methods": ["Charges from +3 to −1 were calculated, in a supercell of 64 atoms whose images lie 9.6 Å apart. There, at one mean-value k-point, away from Γ, VASP relaxed 137 defect structures with PBEsol, and then, with r²SCAN, the best at each charge that the defect held. A relaxation stops, often at its first step in the second functional, once it is predicted to gain under 4 meV more in the first or 8 meV in the second (16 after its first step), and that gain is counted. One that runs out of steps may have up to 50 meV left. The size correction (after Kumagai and Oba) uses a static permittivity of 8.0 to 9.3 by axis. Of the structures in PBEsol, 28 began from random distortions on the reported site, at charges of +3, +2, +1, 0 and −1. Where PBEsol left other forms near the best there, the lowest few were relaxed in r²SCAN too. That stage found no clearly lower state that is counted. Each of three sites of Al had its own search through the charges. The numbers here are for the site Al3, on which the defect costs least in r²SCAN, to within 0.05 eV, at a charge of 0. Of the five sites that Al has, only three were calculated.", "The levels on the other sites are only for information, and are from r²SCAN's energies in the first supercell, counted from HSE06's valence-band top. On Al5 it costs 0.04 eV more in mid-gap, and has (+3/+2) at 0.12 eV; (+2/+1) at 0.75 eV; (+1/0) unsettled at 0.80 eV; (0/−1) at 1.79 eV. On Al4 it costs 0.24 eV more in mid-gap, and has (+2/0) unsettled at 0.84 eV; (0/−1) at 1.82 eV.", "Only the nearest neighbours are listed, so longer bonds may be left out.", "An element's sites are numbered in the order in which the structure lists them.", "Every value leaves out spin–orbit coupling, which in r²SCAN hardly changes the host's gap.", "The host was relaxed with its symmetry kept. On a coarser k-mesh that both codes took, VASP's gap with the supercell's PAW files differs from our DFT code's in HSE06 by −0.008 eV (−0.2%), and in DD-RSH-CAM by −0.045 eV (−0.7%). The conduction-band bottom is set by our DFT code's gap, so depths below it from VASP's cells would change by as much against VASP's own.", "DD-RSH-CAM's share of exact exchange comes from the electronic permittivity in r²SCAN, and wasn't made self-consistent. Fitted to the screening in the random-phase approximation on r²SCAN's bands, its inverse range is 1.44 Å⁻¹.", "The search can still miss a lower structure. In 91 settled defects of a random sample, twelve further random starting structures at each charge that they held lowered the least energy at some Fermi level by over 0.1 eV in 11, in r²SCAN's first supercell. The median of those falls was 0.4 eV (17% of the gap), and the largest 1.9 eV. Counting unstable charges too, 27 of 424 states fell by over 0.1 eV. This record's values include no such further random structures.", "To scale any error here, 0.1 eV is 1.9% of this crystal's gap in HSE06. The tests and other runs of ours that the methods' notes cite mostly used earlier builds of the programs."], "on r²SCAN": ["Aligned by the mean electrostatic potential, HSE06's valence-band top lies 0.63 eV below r²SCAN's, and its conduction-band bottom 0.11 eV above r²SCAN's, whose gap is 4.48 eV with the supercell's settings. Unless it is said below, a deep level stays put while those edges move, so its depth changes by that edge's shift.", "With r²SCAN, VASP also relaxed the states that are stable or nearly so in a larger supercell, of 128 atoms whose images lie 11.8 Å apart, and corrected them likewise. That changed their energies by +0.13 eV at 0, +0.12 eV at 0 with the hole trapped and +0.19 eV at −1. The results include those changes, while the structures and the relaxation that follows a capture are the first cell's. Any other charge takes the change of the nearest one that was repeated without a trapped carrier. Counting from the valence-band top, the first cell alone gave (0/−1) at 1.82 eV. A still larger cell might move the formation energy by up to as much again, either way.", "At the level (0/−1) the hole is localised on a single N (one with 2 Al, 1 Ba and 1 Ga neighbours). Its energy is taken from the orbital that it empties, in the distorted cell with that orbital filled, since r²SCAN would spread it out, and moves with the valence-band top from r²SCAN to HSE06. It isn't known whether the defect can turn positive, since no starting structure put a second hole into the first one's distortion.", "At a charge of −1, it has 4 N at 2.40 to 2.49 Å, where Al had 4 N at 1.89 Å, and one N atom has moved 0.7 Å away from the defect's site. At a charge of 0 the defect has the localised hole. 64% of its orbital is on one N, with 13% on one Ba nearby. The N's 2 bonds to Al, of 1.81 Å, lengthen by 0.07 Å, its bond to Ga, of 1.89 Å, lengthens by 0.10 Å, and its bond to Ba, of 2.40 Å, shortens by 0.06 Å.", "These energies put the crystal 2 meV per atom above its competing phases of other formulas, which is within the functional's error, so it is taken as level with them, which narrows the chemical potentials' range or fixes them.", "At a charge of 0 the defect can capture an electron from the conduction-band bottom, which frees 3.34 eV. The atoms then move, by 2.5 amu^½ Å in mass-weighted distance, and give 0.72 eV to phonons, so the emission peaks at 2.62 eV. Of that relaxation, 0.26 eV is the correction for the cell's size, mostly for the ions' polarisation beyond it. The motion and its forces are only those within the cell. By the forces that set off that motion, the phonons' mean energy is 67 meV, and so the Huang–Rhys factor is 11. That makes the band 0.52 eV wide at half its height in the cold, and 0.56 eV at 300 K. The two states' parabolas cross 2.4 eV up, which is the classical barrier to capture without light. Any error in HSE06's gap passes into these energies. Stiff modes rule the phonons' mean energy, so the Huang–Rhys factor is a lower bound. In our tests of an earlier version of this method in GaN, emission peaks were 0.15 to 0.9 eV too low, or 4 to 26% of its gap.", "At a charge of +1, r²SCAN's own state would be stable. It is left out, since this method can't put a further hole's energy on the same footing as the trapped first one's, so the defect may well turn positive.", "These further numbers aren't settled. States at a charge of +3, +2 and +1 aren't counted, since this method can't put a further, loosely held hole on the same footing as the trapped first one. If they are counted, then by r²SCAN's own states, at +3, +2, +1, 0 and −1, without the trapped one, (+3/+2) lies 0.10 eV above the valence-band top, (+2/+1) lies 0.82 eV above the valence-band top and (+1/0) lies 0.83 eV above the valence-band top.", "N₂ is taken as no richer than at 1000 K and 1 bar, and all else is at 0 K.", "The supercell's shape and volume were held, and the strain around this Ba reaches its images, so the formation energies may be too high or too low.", "HSE06 often makes so wide a gap too narrow, by a few tenths of an eV or, in the widest, by over 2 eV, so levels may lie further from one edge or both than is given, and one just inside the true gap may be missed. The edges' error also passes into the formation energies of charged states, and of those with a shallow or localised carrier.", "The chemical potentials rest on energies at 0 K in r²SCAN, by our DFT code, of the elements, the host and any competing phases, each relaxed within its symmetry and searched for lower magnetic states in small cells. Those phases were picked from lists of known and predicted crystals by earlier calculations and learned potentials' estimates, so one may have been missed. Unmeasured cells that seem to be only the host with a little of the guest weren't counted."], "on HSE06": ["Our DFT code then relaxed the perfect cell and six of the defect's structures in HSE06, on the same lattice. The perfect cell's atoms moved by up to 0.01 Å, which gained 0.01 eV, and the defect's structures were given the same moves beforehand. The valence-band top and the gap of 5.23 eV are HSE06's by our DFT code for the crystal's own cell, whose atoms were relaxed likewise, but on a k-mesh and with its symmetry kept. That hardly changed the gap.", "At each structure's end our DFT code searched for a lower electronic state, with the net spin free. The atoms were held in that search, so it can miss a state that is lower only once they have moved. At a charge of +1 the state that counts is that search's, with opposed moments and no net spin, and lies 0.58 eV below the state with no net spin from which the search began, which is part of its gain on relaxing.", "With r²SCAN, VASP also relaxed the states that are stable or nearly so in a larger supercell, of 128 atoms whose images lie 11.8 Å apart, and corrected them likewise. That changed their energies by +0.12 eV at 0 and +0.19 eV at −1. HSE06 wasn't run in that cell, and its energies at those charges are given the same changes. Any other charge takes the change of the nearest one that was repeated without a trapped carrier. Where its own hole is spread and not trapped, that state takes the change of the one without it.", "As the Fermi level rises through the gap, the defect's charge goes from +2 to +1, then 0, then −1. (+2/+1) lies 0.48 eV above the valence-band top and 4.74 eV below the conduction-band bottom. (+1/0) lies 0.74 eV above the valence-band top and 4.49 eV below the conduction-band bottom. (0/−1) lies 1.57 eV above the valence-band top and 3.65 eV below the conduction-band bottom.", "Counting from the valence-band top, the study from r²SCAN's energies, in the same gap, has (0/−1) at 1.89 eV. That study's energy at a charge of 0 isn't plain r²SCAN's, whose self-interaction tends to spread a carrier. The trapped hole's energy is taken from its orbital, as calculated in the same structure without that carrier.", "At a charge of −1, it has 4 N at 2.39 to 2.48 Å, where Al had 4 N at 1.90 Å, and one N atom has moved 0.7 Å away from the defect's site. At a charge of 0, with one unpaired electron and 65% of the atoms' spin on one N, it has 4 N at 2.36 to 2.48 Å, where Al had 4 N at 1.90 Å. At a charge of +1, it has 4 N at 2.34 to 2.41 Å, where Al had 4 N at 1.90 Å. At a charge of +2, with three unpaired electrons and 75% of the atoms' spin on three N and one Ba, it has 4 N at 2.36 to 2.41 Å, where Al had 4 N at 1.90 Å.", "The defect's own relaxation in HSE06 gained 0.01 eV at +3, 0.19 eV at +2, 0.62 eV at +1, 0.01 eV at 0 and 0.02 eV at −1. With self-interaction taken out, the study in r²SCAN traps a hole 1.89 eV from the valence-band top, at a charge of 0. Methods can differ by half an eV or more on such a carrier, even on one structure.", "At a charge of 0 the defect can capture an electron from the conduction-band bottom, which frees 3.65 eV. The atoms then move, by 2.6 amu^½ Å in mass-weighted distance, and give 0.77 eV to phonons, so the emission peaks at 2.88 eV. Of that relaxation, 0.23 eV is the correction for the cell's size, mostly for the ions' polarisation beyond it. The motion and its forces are only those within the cell. By the forces that set off that motion, the phonons' mean energy is 67 meV, and so the Huang–Rhys factor is 12. That makes the band 0.54 eV wide at half its height in the cold, and 0.58 eV at 300 K. The two states' parabolas cross 2.7 eV up, which is the classical barrier to capture without light. Any error in HSE06's gap passes into these energies. Stiff modes rule the phonons' mean energy, so the Huang–Rhys factor is a lower bound. This hybrid's light, as it's calculated here, wasn't checked against measurement.", "No starting structure put a second hole into the first one's distortion, so a state with two may lie lower than any here, which would deepen its level or add one.", "HSE06 often makes so wide a gap too narrow, by a few tenths of an eV or, in the widest, by over 2 eV, so levels may lie further from one edge or both than is given, and one just inside the true gap may be missed.", "The search can miss holes that are trapped on separate anions, and the hybrid was given a further start for them only where its notes say so, on one choice of atoms. So a state with several holes may lie lower than any here, by some tenths of an eV or more, which would move or add levels on the valence band's side.", "This Ba has no valence electron left to give once the defect's charge is −1, so at +1 the further holes are on the host's atoms."], "on DD-RSH-CAM": ["Our DFT code then relaxed the perfect cell and six of the defect's structures in DD-RSH-CAM, on the same lattice. The perfect cell's atoms moved by up to 0.01 Å, which gained 0.00 eV, and the defect's structures were given the same moves beforehand. The valence-band top and the gap of 5.99 eV are DD-RSH-CAM's by our DFT code for the crystal's own cell, whose atoms were relaxed likewise, but on a k-mesh and with its symmetry kept. That hardly changed the gap. DD-RSH-CAM's share of exact exchange falls from 100% at short range to 23% at long range, which is the inverse of the crystal's electronic permittivity, and is half way between at 0.3 Å.", "At each structure's end our DFT code searched for a lower electronic state, with the net spin free. The atoms were held in that search, so it can miss a state that is lower only once they have moved. At a charge of +1 the state that counts is that search's, with opposed moments and no net spin, and lies 1.09 eV below the state with no net spin from which the search began, which is part of its gain on relaxing.", "With r²SCAN, VASP also relaxed the states that are stable or nearly so in a larger supercell, of 128 atoms whose images lie 11.8 Å apart, and corrected them likewise. That changed their energies by +0.12 eV at 0 and +0.19 eV at −1. DD-RSH-CAM wasn't run in that cell, and its energies at those charges are given the same changes. Any other charge takes the change of the nearest one that was repeated without a trapped carrier. Where its own hole is spread and not trapped, that state takes the change of the one without it.", "As the Fermi level rises through the gap, the defect's charge goes from +3 to +2, then +1, then 0, then −1. (+3/+2) lies 0.49 eV above the valence-band top and 5.50 eV below the conduction-band bottom. (+2/+1) lies 1.14 eV above the valence-band top and 4.85 eV below the conduction-band bottom. (+1/0) lies 1.38 eV above the valence-band top and 4.61 eV below the conduction-band bottom. (0/−1) lies 2.23 eV above the valence-band top and 3.76 eV below the conduction-band bottom.", "Counting from the valence-band top, the study from r²SCAN's energies, in HSE06's gap of 5.2 eV, has (0/−1) at 1.89 eV. That puts (0/−1) 3.34 eV below HSE06's conduction-band bottom. That study's energy at a charge of 0 isn't plain r²SCAN's, whose self-interaction tends to spread a carrier. The trapped hole's energy is taken from its orbital, as calculated in the same structure without that carrier.", "At a charge of −1, it has 4 N at 2.39 to 2.48 Å, where Al had 4 N at 1.90 Å. At a charge of 0, with one unpaired electron and 69% of the atoms' spin on one N, it has 4 N at 2.36 to 2.48 Å, where Al had 4 N at 1.90 Å. At a charge of +1, it has 4 N at 2.34 to 2.40 Å, where Al had 4 N at 1.90 Å. At a charge of +2, with three unpaired electrons and 79% of the atoms' spin on three N and one Ba, it has 4 N at 2.36 to 2.40 Å, where Al had 4 N at 1.90 Å. At a charge of +3, with four unpaired electrons and 79% of the atoms' spin on four N and one Ba, it has 4 N at 2.37 to 2.40 Å, where Al had 4 N at 1.90 Å.", "The defect's own relaxation in DD-RSH-CAM gained 0.03 eV at +3, 0.25 eV at +2, 1.15 eV at +1, 0.02 eV at 0 and 0.02 eV at −1. With self-interaction taken out, the study in r²SCAN traps a hole 1.89 eV from the valence-band top, at a charge of 0. Methods can differ by half an eV or more on such a carrier, even on one structure.", "At a charge of 0 the defect can capture an electron from the conduction-band bottom, which frees 3.76 eV. The atoms then move, by 2.5 amu^½ Å in mass-weighted distance, and give 0.82 eV to phonons, so the emission peaks at 2.94 eV. Of that relaxation, 0.24 eV is the correction for the cell's size, mostly for the ions' polarisation beyond it. The motion and its forces are only those within the cell. By the forces that set off that motion, the phonons' mean energy is 68 meV, and so the Huang–Rhys factor is 12. That makes the band 0.55 eV wide at half its height in the cold, and 0.60 eV at 300 K. The two states' parabolas cross 2.6 eV up, which is the classical barrier to capture without light. Any error in DD-RSH-CAM's gap passes into these energies. Stiff modes rule the phonons' mean energy, so the Huang–Rhys factor is a lower bound. This hybrid's light, as it's calculated here, wasn't checked against measurement.", "No starting structure put a second hole into the first one's distortion, so a state with two may lie lower than any here, which would deepen its level or add one.", "The search can miss holes that are trapped on separate anions, and the hybrid was given a further start for them only where its notes say so, on one choice of atoms. So a state with several holes may lie lower than any here, by some tenths of an eV or more, which would move or add levels on the valence band's side.", "This Ba has no valence electron left to give once the defect's charge is −1, so at +1 the further holes are on the host's atoms."]}, "run_times": ["HSE06 single point, with a search for lower states, in our DFT code, 2 runs (64 atoms): 60 to 99 s each on 8 vCPUs (AMD EPYC).", "HSE06 relaxation, with a search for lower states, in our DFT code, 7 runs (64 atoms): 53 to 789 s each on 8 vCPUs (AMD EPYC, Intel Xeon).", "HSE06 band edges of the host in our DFT code (16 atoms): 16 s on 16 vCPUs (AMD EPYC).", "HSE06 relaxation of the host's own cell in our DFT code (16 atoms): 155 s on 8 vCPUs (Intel Xeon).", "HSE06 band edges of the host in our DFT code (16 atoms): 84 s on 8 vCPUs (Intel Xeon).", "DD-RSH-CAM single point, with a search for lower states, in our DFT code, 2 runs (64 atoms): 62 to 124 s each on 8 vCPUs (AMD EPYC).", "DD-RSH-CAM relaxation, with a search for lower states, in our DFT code, 7 runs (64 atoms): 70 to 3,034 s each on 8 vCPUs (AMD EPYC, Intel Xeon).", "DD-RSH-CAM band edges of the host in our DFT code (16 atoms): 28 s on 16 vCPUs (AMD EPYC).", "DD-RSH-CAM relaxation of the host's own cell in our DFT code (16 atoms): 94 s on 8 vCPUs (AMD EPYC).", "DD-RSH-CAM band edges of the host in our DFT code (16 atoms): 79 s on 8 vCPUs (AMD EPYC).", "HSE06 single point of a reference in our DFT code, 2 runs (1 atoms): 12 to 30 s each on 8 vCPUs (AMD EPYC).", "r²SCAN single point, with a search for lower states, in our DFT code, 3 runs (64 atoms): 20 to 39 s each on 8 vCPUs (AMD EPYC, Intel Xeon).", "r²SCAN single point of a reference in our DFT code, 2 runs (1 atoms): 3 to 4 s each on 8 vCPUs (AMD EPYC)."]}